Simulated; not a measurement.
{"material": "amorphous SiO₂/largely crystalline HfO₂ with an oxide layer of 75% Ge and 25% Ba", "family": "dipole layers between amorphous silica and largely crystalline hafnia", "design": {"dopant": "Ba", "codopant": "Ge", "share": 75}, "added_cations_1e14_per_cm2": {"Ba": 1.81, "Ge": 5.44}, "method": "Learned potentials made this structure. NEP89 quenched the two films, and PET-MAD relaxed them, and then, with every mass set to 25 u, melted the middle of the stack at 5000 K, held it at 3200 K for 4.5 ps, cooled it to 1400 K in 9 ps and then to 100 K, and relaxed it. r²SCAN at 500 eV (PAW, Γ point, dipole correction) then relaxed it for up to 12 steps, towards 0.12 eV/Å. Atoms tagged 0 stayed where the potentials put them, and those tagged 2 moved as one body. The undoped stacks' and crystalline oxides' values were calculated beforehand in the DFT code, with the same PAW files. A threshold shift is the vacuum step of a blank, which is the same stack with a layer of HfO₂, less this stack's.", "check_against_measurements": "This method missed its check: for six elements, differences between mean shifts were 0.32 V off, where 0.25 was allowed and predicting no change gives 0.44. That supports a large change's direction, and not its size. The other quantities are unchecked. No measured shift was compared for Ba. No measured shift was compared for Ge.", "limits": "There is no silicon channel, gate metal or fixed charge, and the layer was put at the interface by hand. The potentials have no explicit long-range electrostatics. PET-MAD's energies favour large dipoles more than r²SCAN's do, so it probably exaggerates differences between layers. The slab's free faces can set its gap. The melt's height is fixed by an assumed volume for each oxide, which the added thickness mostly repeats.", "note": "This is one small glass. Its step scatters from glass to glass by 0.6 to 1.2 V, depending on the layer, so only the mean of many is a prediction. A state's shares are as the DFT code divides it among the atoms, and another division would give other shares.", "zero_of_the_shifts": "The blank only adds HfO₂ to HfO₂, which should shift nothing, yet its vacuum step lies 0.26 ± 0.05 V from that of the stack with no layer, for an unknown cause. So the zero of these shifts is unsure by about that much, and those from the blank were mostly more negative than the measured ones.", "threshold_shift_of_all_cells_V": {"mean": -0.513, "standard_error": 0.077, "cells": 126, "mean_from_the_stack_with_no_layer": -0.243}, "left_out_of_the_mean_because": "the gap was under 0.2 eV", "r2SCAN": {"vacuum_step_hafnia_less_silica_eV": -1.053, "slab_gap_eV": 0.149, "highest_filled_state_shares": {"O": 0.95, "Si": 0.0, "Hf": 0.05, "Ge": 0.0, "Ba": 0.0}, "lowest_empty_state_shares": {"O": 0.97, "Si": 0.01, "Hf": 0.01, "Ge": 0.01, "Ba": 0.0}, "threshold_shift_V": -0.724, "largest_force_left_eV_per_angstrom": 0.08, "dopants": {"Ba": {"effective_coordination_number": 6.64, "oxygen_bond_angstrom": 2.788, "share_of_its_oxygens_on_Si": 0.71, "share_of_its_oxygens_on_Hf": 0.53}, "Ge": {"effective_coordination_number": 3.98, "oxygen_bond_angstrom": 1.788, "share_of_its_oxygens_on_Si": 0.35, "share_of_its_oxygens_on_Hf": 0.61}}, "Si_O_Si_bridges": 40, "oxygens_on_one_Si": 16, "O_O_bonds": 0}, "structure_from_the_learned_potentials": {"cell_angstrom": [10.5, 10.5, 30.0], "elements": "O O Si O Si Si Si O O O O Si O O O O O O O Si O Si O Si O Si Si O O Si O Si O O O O O Si O O Si O Si Si O O Si O O O O Si Si O O O Si O Si O O O O O O O O Si O Si Si O O O O O Hf O O Hf Hf Hf O O Hf O O O O O Hf O O Hf Hf Hf Hf O O O O O Hf O Hf O O O Hf O O O O O O O Hf Hf Hf Hf Hf O Hf Hf O O O O O O Hf O O Hf O O O Hf O O Hf O O O Ge Ge O O O O O Ge O O Ge Ge O O O Ba O Ge O Ba O O", "tags": "1010111001001001011010101001001001000011101110100000010011100111011000101121211111112112222112121211112112212112222211111121211111112111122111111111111111111111111111", "positions_angstrom": [[3.58, 1.394, 10.192], [4.858, 1.587, 7.809], [4.887, 6.724, 9.743], [4.294, 5.002, 6.887], [3.215, 10.08, 15.878], [7.322, 2.38, 11.902], [4.858, 8.308, 14.248], [9.667, 4.363, 6.292], [8.791, 8.791, 8.435], [3.897, 0.794, 16.726], [9.619, 6.216, 7.955], [8.195, 3.984, 6.912], [4.112, 5.792, 10.81], [8.882, 0.385, 5.34], [7.023, 5.058, 6.556], [4.186, 1.198, 12.807], [2.601, 3.229, 6.076], [8.448, 1.204, 12.313], [6.723, 2.839, 13.27], [2.325, 1.642, 6.176], [2.506, 5.367, 12.993], [7.65, 1.052, 6.186], [4.924, 9.934, 11.088], [9.894, 7.629, 8.691], [6.002, 8.648, 13.125], [5.708, 5.776, 7.144], [1.197, 8.036, 6.416], [9.124, 7.183, 12.509], [0.794, 8.129, 8.013], [0.125, 5.529, 6.861], [5.877, 7.636, 10.605], [8.999, 10.402, 8.441], [2.305, 1.253, 7.78], [5.81, 7.897, 15.516], [0.942, 1.291, 5.434], [7.701, 0.554, 7.738], [5.988, 5.991, 8.732], [3.509, 1.893, 8.686], [7.53, 9.494, 11.203], [8.202, 5.28, 14.108], [4.013, 5.188, 12.364], [0.524, 9.231, 5.563], [6.076, 8.912, 11.539], [4.709, 1.014, 11.291], [1.248, 7.823, 12.498], [8.339, 3.732, 8.509], [10.322, 8.008, 11.807], [3.242, 3.494, 8.696], [4.696, 9.592, 7.252], [5.389, 7.23, 6.482], [7.774, 2.646, 6.133], [4.857, 0.524, 6.551], [4.173, 8.086, 7.16], [8.238, 3.474, 11.155], [3.883, 7.493, 8.654], [3.593, 0.827, 5.567], [3.773, 2.598, 13.554], [4.193, 9.776, 14.623], [9.222, 6.499, 13.988], [1.544, 5.079, 7.521], [6.196, 0.616, 5.653], [6.136, 1.746, 10.972], [5.332, 5.408, 13.257], [10.042, 9.612, 11.918], [0.556, 6.672, 5.795], [9.207, 0.51, 9.9], [10.219, 7.505, 10.255], [10.387, 0.167, 5.92], [2.803, 8.039, 6.299], [2.924, 4.26, 7.291], [8.802, 10.449, 11.36], [10.269, 0.291, 7.531], [4.974, 2.812, 21.456], [8.438, 0.981, 21.898], [6.048, 4.519, 22.836], [9.831, 9.759, 19.132], [1.773, 6.265, 23.813], [2.413, 6.275, 21.876], [2.374, 2.544, 14.39], [1.177, 5.894, 20.19], [4.68, 5.087, 17.878], [0.344, 0.615, 17.12], [2.923, 0.888, 20.076], [8.532, 7.999, 21.846], [9.458, 1.016, 23.591], [7.604, 2.632, 20.236], [0.523, 7.953, 20.526], [6.047, 1.018, 22.843], [8.244, 2.766, 23.937], [3.103, 8.017, 23.774], [6.936, 6.271, 22.218], [3.54, 8.859, 16.928], [1.793, 2.216, 17.864], [1.774, 9.762, 23.816], [4.003, 8.052, 21.849], [6.937, 2.768, 22.218], [1.633, 2.648, 19.895], [8.242, 6.261, 23.933], [8.851, 7.718, 14.986], [5.838, 9.681, 17.766], [7.577, 9.701, 20.269], [5.872, 5.179, 16.352], [9.46, 4.517, 23.578], [3.302, 8.672, 19.873], [6.461, 4.39, 14.648], [3.099, 1.014, 23.764], [0.022, 2.759, 22.874], [2.13, 6.349, 18.564], [6.937, 9.768, 22.221], [8.416, 4.534, 21.831], [0.238, 4.052, 20.167], [8.242, 9.762, 23.944], [0.021, 6.264, 22.877], [0.021, 9.762, 22.886], [6.046, 8.018, 22.845], [0.734, 4.512, 24.651], [3.977, 4.528, 21.876], [4.044, 1.054, 21.898], [4.08, 10.187, 18.71], [8.39, 4.699, 19.691], [3.124, 2.8, 16.412], [8.767, 4.312, 17.793], [9.459, 8.017, 23.586], [8.952, 7.991, 19.82], [3.101, 4.518, 23.763], [7.714, 2.987, 15.584], [0.342, 1.098, 20.546], [2.464, 9.738, 21.988], [0.222, 5.879, 14.105], [4.716, 2.969, 17.723], [1.848, 7.8, 17.34], [4.98, 9.775, 21.466], [0.733, 1.017, 24.66], [8.789, 0.856, 19.874], [5.099, 7.003, 18.281], [2.931, 4.348, 20.047], [7.42, 6.432, 20.232], [1.772, 2.764, 23.811], [0.732, 8.011, 24.658], [1.727, 9.888, 18.241], [1.307, 9.788, 20.233], [4.909, 6.281, 21.405], [1.842, 7.337, 15.464], [2.476, 2.704, 21.933], [9.061, 8.402, 16.545], [8.733, 2.764, 17.029], [9.759, 6.175, 19.479], [4.739, 2.936, 14.844], [3.683, 7.453, 13.615], [9.172, 10.127, 16.355], [3.111, 4.696, 16.694], [1.909, 6.811, 13.806], [7.357, 1.718, 17.841], [10.38, 7.819, 17.469], [6.085, 2.501, 18.848], [8.19, 4.829, 9.954], [5.371, 1.077, 19.565], [9.736, 1.849, 18.362], [6.212, 4.282, 19.161], [6.529, 0.728, 15.435], [7.786, 7.843, 17.662], [6.019, 8.031, 17.281], [1.66, 10.414, 15.657], [10.303, 3.277, 13.748], [10.148, 2.186, 15.983], [3.893, 3.55, 12.236]]}, "structure_after_r2SCAN": {"cell_angstrom": [10.5, 10.5, 30.0], "elements": "O O Si O Si Si Si O O O O Si O O O O O O O Si O Si O Si O Si Si O O Si O Si O O O O O Si O O Si O Si Si O O Si O O O O Si Si O O O Si O Si O O O O O O O O Si O Si Si O O O O O Hf O O Hf Hf Hf O O Hf O O O O O Hf O O Hf Hf Hf Hf O O O O O Hf O Hf O O O Hf O O O O O O O Hf Hf Hf Hf Hf O Hf Hf O O O O O O Hf O O Hf O O O Hf O O Hf O O O Ge Ge O O O O O Ge O O Ge Ge O O O Ba O Ge O Ba O O", "tags": "1010111001001001011010101001001001000011101110100000010011100111011000101121211111112112222112121211112112212112222211111121211111112111122111111111111111111111111111", "positions_angstrom": [[3.573, 1.406, 10.199], [4.858, 1.587, 7.809], [4.846, 6.68, 9.725], [4.294, 5.002, 6.887], [3.13, 10.149, 15.833], [7.348, 2.374, 11.9], [4.772, 8.352, 14.211], [9.667, 4.363, 6.292], [8.791, 8.791, 8.435], [3.838, 0.862, 16.669], [9.619, 6.216, 7.955], [8.195, 3.984, 6.912], [4.008, 5.714, 10.724], [8.882, 0.385, 5.34], [7.023, 5.058, 6.556], [4.282, 1.168, 12.786], [2.601, 3.229, 6.076], [8.35, 1.11, 12.337], [6.772, 2.911, 13.267], [2.325, 1.642, 6.176], [2.435, 5.335, 12.974], [7.65, 1.052, 6.186], [4.962, 9.945, 10.968], [9.894, 7.629, 8.691], [5.915, 8.736, 13.101], [5.708, 5.776, 7.144], [1.197, 8.036, 6.416], [9.093, 7.068, 12.484], [0.794, 8.129, 8.013], [0.125, 5.529, 6.861], [5.778, 7.541, 10.695], [8.999, 10.402, 8.441], [2.305, 1.253, 7.78], [5.754, 7.918, 15.455], [0.942, 1.291, 5.434], [7.701, 0.554, 7.738], [5.988, 5.991, 8.732], [3.509, 1.893, 8.686], [7.515, 9.392, 11.146], [8.106, 5.302, 14.216], [3.904, 5.129, 12.267], [0.524, 9.231, 5.563], [6.039, 8.883, 11.5], [4.741, 1.01, 11.238], [1.204, 7.773, 12.486], [8.339, 3.732, 8.509], [10.27, 7.949, 11.807], [3.242, 3.494, 8.696], [4.696, 9.592, 7.252], [5.389, 7.23, 6.482], [7.774, 2.646, 6.133], [4.857, 0.524, 6.551], [4.173, 8.086, 7.16], [8.333, 3.408, 11.156], [3.883, 7.493, 8.654], [3.593, 0.827, 5.567], [3.761, 2.543, 13.499], [4.1, 9.813, 14.584], [9.18, 6.461, 13.997], [1.544, 5.079, 7.521], [6.196, 0.616, 5.653], [6.141, 1.803, 10.958], [5.221, 5.402, 13.158], [9.972, 9.544, 11.967], [0.556, 6.672, 5.795], [9.199, 0.483, 9.924], [10.209, 7.484, 10.253], [10.387, 0.167, 5.92], [2.803, 8.039, 6.299], [2.924, 4.26, 7.291], [8.755, 10.38, 11.356], [10.269, 0.291, 7.531], [4.974, 2.914, 21.301], [8.357, 1.199, 21.832], [6.0, 4.657, 22.743], [9.838, 9.922, 19.026], [1.726, 6.404, 23.72], [2.387, 6.371, 21.775], [2.352, 2.452, 14.312], [1.127, 6.038, 20.128], [4.236, 5.203, 18.032], [0.238, 0.634, 17.092], [3.004, 1.012, 19.968], [8.491, 8.113, 21.75], [9.411, 1.155, 23.497], [7.539, 2.75, 20.023], [0.488, 8.076, 20.402], [5.999, 1.157, 22.75], [8.197, 2.905, 23.844], [3.055, 8.155, 23.681], [6.888, 6.409, 22.124], [3.48, 8.929, 16.875], [1.639, 2.269, 17.76], [1.726, 9.901, 23.723], [3.978, 8.182, 21.778], [6.889, 2.906, 22.125], [1.743, 2.773, 19.804], [8.195, 6.399, 23.84], [8.874, 7.761, 14.914], [5.818, 9.702, 17.677], [7.614, 9.867, 20.209], [5.571, 5.151, 16.342], [9.413, 4.655, 23.485], [3.229, 8.762, 19.799], [6.272, 4.499, 14.627], [3.051, 1.153, 23.671], [-0.026, 2.897, 22.781], [2.183, 6.395, 18.487], [6.889, 9.907, 22.128], [8.34, 4.651, 21.689], [0.394, 4.164, 20.137], [8.194, 9.901, 23.85], [-0.027, 6.402, 22.784], [-0.027, 9.901, 22.793], [5.998, 8.157, 22.752], [0.686, 4.65, 24.557], [3.988, 4.648, 21.814], [4.02, 1.17, 21.862], [4.08, 10.248, 18.621], [8.2, 4.869, 19.561], [3.021, 2.836, 16.339], [8.734, 4.463, 17.682], [9.411, 8.155, 23.493], [8.919, 8.107, 19.718], [3.053, 4.657, 23.669], [7.477, 3.059, 15.594], [0.386, 1.255, 20.428], [2.462, 9.899, 21.905], [0.177, 5.834, 14.128], [4.452, 3.109, 17.789], [1.79, 7.883, 17.292], [4.964, 9.909, 21.308], [0.686, 1.155, 24.566], [8.856, 0.985, 19.889], [4.974, 7.042, 18.176], [3.112, 4.454, 19.854], [7.331, 6.627, 20.12], [1.725, 2.902, 23.718], [0.684, 8.149, 24.565], [1.702, 9.998, 18.172], [1.318, 9.893, 20.157], [4.875, 6.415, 21.321], [1.755, 7.38, 15.445], [2.498, 2.86, 21.836], [9.006, 8.446, 16.474], [8.736, 2.93, 16.906], [9.692, 6.247, 19.467], [4.691, 2.948, 14.792], [3.615, 7.451, 13.627], [9.076, 10.17, 16.27], [2.927, 4.754, 16.559], [1.859, 6.794, 13.802], [7.056, 2.088, 17.437], [10.319, 7.93, 17.458], [5.973, 2.729, 18.745], [8.212, 4.795, 9.962], [5.447, 1.164, 19.319], [9.466, 1.88, 18.195], [6.084, 4.492, 19.058], [6.5, 0.678, 15.228], [7.736, 7.859, 17.586], [5.963, 8.036, 17.215], [1.565, 10.452, 15.631], [10.476, 3.306, 13.524], [10.033, 2.277, 15.84], [3.806, 3.493, 12.182]]}, "run_times": ["melt and quench of 2 cells with the learned potential PET-MAD, 64 runs (166 atoms): 2,185 to 6,612 s each on 4 vCPUs (AMD EPYC, Intel Xeon).", "r²SCAN relaxation, 128 runs (166 atoms): 106 to 1,053 s each on 16 vCPUs (AMD EPYC, Intel Xeon).", "HSE06 single point, 4 runs (166 atoms): 388 to 528 s each on 16 vCPUs (AMD EPYC)."]}